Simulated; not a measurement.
{"formula": "LuPtSb", "space_group": "F-43m", "property": "Raman spectrum", "method": {"name": "harmonic modes at Γ, from force constants, Born charges and Raman tensors by perturbation theory in r²SCAN, with Placzek's formula for a powder's areas at 532 nm and 300 K, off resonance", "program": "The DFT code, with our own scripts for the modes, their symmetries and their areas", "known_error": "In our tests on 40 insulators, half of 110 measured Raman lines were met within 1.4%, and nine in ten within 7%."}, "notes": ["Strongest means of largest area. Widths aren't calculated, and a narrow line may stand taller.", "Only a few kinds of bond are examined in naming a mode's motion, so it may also stretch others.", "Polar modes are given at their transverse frequencies, with only the Raman area that is scattered within about 15 cm⁻¹ of those. Their longitudinal and oblique waves scatter at other frequencies, and are left out of the lines, the total and the shares.", "Stability away from Γ wasn't calculated.", "The remaining notes are on the crystal's structure and ground state.", "With spin–orbit coupling a gap in r²SCAN is usually too narrow, so it needn't be nearer the real one than the gap without."], "caution": "Some of these results are doubtful; see the notes after them.", "values": {"lines_allowed_by_symmetry": 2, "strongest_line_cm-1": null, "strongest_line_percent_of_area": null, "strongest_line_efficiency_1e-9_per_cm_per_sr": null, "total_efficiency_1e-9_per_cm_per_sr": null, "lines": [{"frequency_cm-1": 135, "symmetry": "T2", "area_percent_of_strongest": null, "kinetic_energy_and_motion": "Pt 60%, Sb 20%, Lu 20%; stretches Pt–Sb"}, {"frequency_cm-1": 147, "symmetry": "T2", "area_percent_of_strongest": null, "kinetic_energy_and_motion": "Sb 55%, Lu 45%"}], "optical_modes_by_where_symmetry_allows_them": {"Raman and infrared": "2T2"}, "mean_electronic_permittivity": null}, "structure": {"cell": {"a": 6.494}, "sites": [["Lu", "4a", 0, 0, 0], ["Pt", "4c", 0.25, 0.25, 0.25], ["Sb", "4b", 0.5, 0.5, 0.5]], "relaxed_in": "r²SCAN", "starting_structure": "a calculated one from the Materials Project"}, "ground_state": {"method": "r²SCAN", "program": "dft", "energy_above_hull_meV_per_atom": 0, "magnetic_order": "none"}, "notes_on_the_results": {"notes": ["In r²SCAN the crystal has almost no gap, so any laser would be in resonance.", "In r²SCAN the least direct gap is only 0.13 eV, under our limit of 0.3 eV, below which the response to a field may not be converged.", "In r²SCAN the least direct gap is only 0.13 eV, under our limit of 0.7 eV, below which a response of third order depends strongly on the gap, and may not be converged. So the lines' areas, the permittivity and any longitudinal frequency are unsettled, and nothing that rests on them counts as a value.", "By the unsettled areas, the line of largest area, at 147 cm⁻¹ and of symmetry T2, has an efficiency of 697696 × 10⁻⁹ per cm and steradian, and 57% of the area of all the transverse lines. Together, they have 1214647 × 10⁻⁹ per cm and steradian.", "The line at 135 cm⁻¹ is 74% as strong as the strongest, so the calculation's error could make them change places.", "With a least direct gap of only 0.13 eV in r²SCAN, the Raman strengths are rough, and in our test a gap of 1.2 eV gave ZnO the wrong strongest line. They grow fast as a gap narrows, so any error in the gap shows in them, and a laser of 2.33 eV that is near the real gap, or above it, gives other strengths, by resonance.", "Spin–orbit coupling, which this spectrum leaves out, closes the crystal's calculated gap, and if it closes the real one these values don't hold.", "The remaining notes are on the crystal's structure and ground state.", "Without spin–orbit coupling, a narrow gap in r²SCAN of a compound of Sb, Te, Hg or Tl can be too wide as well as too narrow."]}, "run_times": {"this_property": ["r²SCAN DFPT Γ-point phonons with their ground state (3 atoms, 8×8×8 k-mesh): 16 s on 4 vCPUs (AMD EPYC).", "r²SCAN DFPT Γ-point phonons, permittivity and Born charges with their ground state (3 atoms, 8×8×8 k-mesh, 13×13×13 k-mesh for the density and further k-points of its own for the field's response): 43 s on 4 vCPUs (AMD EPYC).", "r²SCAN DFPT Raman tensors and χ⁽²⁾ with their ground state (3 atoms, 5×5×5 k-mesh, 10×10×10 k-mesh for the density and further k-points of its own for the field's response): 71 s on 16 vCPUs (AMD EPYC).", "Together these used 23 vCPU-minutes."]}}